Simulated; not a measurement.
{"formula": "Cs2NiAs2", "space_group": "Cmcm", "property": "effective masses", "method": {"name": "r²SCAN+rVV10 without spin–orbit coupling or phonons, as the bare bands' conductivity masses, averaged over each edge's carriers at 300 K", "program": "The DFT code and BoltzTraP2 26.3.1"}, "notes": ["A carrier's mass is the harmonic mean over directions.", "The distance to the next band is the least at one k-point, among the states within 0.1 eV of the edge.", "Values are capped at 50 mₑ. A heavier mass is only rough, and the interpolation's noise can make it far too light.", "Coordinates of k are in the reciprocal axes of the conventional cell."], "caution": "Some of these results are doubtful; see the notes after them.", "values": {"electron_mass_mₑ": 0.76, "electron_masses_by_direction_mₑ": {"along a": 0.58, "along c": 0.83, "along b": 0.99}, "electron_density_of_states_mass_mₑ": 1.8, "effective_density_of_conduction_states_at_300_K_per_cm3": 6.2e+19, "conduction_bottom_at": "near k = (0.59, 0.01, 0.31)", "distance_to_the_next_conduction_band_eV": 0.24, "hole_mass_mₑ": 3.7, "hole_masses_by_direction_mₑ": {"along c": 1.3, "along a": 23, "along b": "over 50"}, "hole_density_of_states_mass_mₑ": 6.4, "effective_density_of_valence_states_at_300_K_per_cm3": 4e+20, "valence_top_at": "Γ", "distance_to_the_next_valence_band_eV": 0.37}, "structure": {"cell": {"a": 7.119, "b": 14.368, "c": 6.095}, "sites": [["Cs", "4c", 0, 0.2089, 0.25], ["Cs", "4c", 0, 0.598, 0.25], ["Ni", "4a", 0, 0, 0], ["As", "8g", 0.1693, 0.909, 0.25]], "relaxed_in": "r²SCAN+rVV10", "starting_structure": "a calculated one from the Materials Project"}, "ground_state": {"method": "r²SCAN+rVV10", "program": "dft", "energy_above_hull_meV_per_atom": 0, "magnetic_order": "none"}, "notes_on_the_results": {"notes": ["Holes, whose edge lies at Γ: 1.33 mₑ along c, 22.9 along a and 130 along b, with a harmonic mean of 3.74. Their density-of-states mass, with all bands and valleys, is 6.36 mₑ. At the edge's own wavevector, the next band lies 0.64 eV lower. Among the states within 0.1 eV of the edge, that vertical distance falls to about 0.37 eV.", "HSE06 puts the valence top at zone-boundary point k = (0, 0, 0.5), so the holes' masses may differ from these.", "The gap of these bands, 0.54 eV, is well under HSE06's with spin–orbit coupling, 1.54, but HSE06 can overstate the gaps of such compounds, so either may be the nearer.", "The remaining notes are on the crystal's structure and ground state.", "At its size, the gap in r²SCAN+rVV10 is typically 20 to 40% too narrow, by our tests, and can be under half the real one."], "on_the_method": {"known_error": "We have no test on bands as narrow as its holes', whose masses depend strongly on the functional, and whose real carriers often hop as small polarons."}}, "run_times": {"this_property": ["r²SCAN+rVV10 single point with band energies, 6 runs (10 atoms, 96 k-points): from 6 s (bands at 36 k-points) to 21 s (bands at 320 k-points) on 16 vCPUs, summing to 81 s.", "r²SCAN+rVV10 single point with band energies (10 atoms, 96 k-points, bands at 1 k-point): 23 s on 4 vCPUs (Intel Xeon).", "BoltzTraP2, band interpolation and Boltzmann transport (10 atoms, 6 bands, 549 irreducible k-points): 14 s on 4 vCPUs (AMD EPYC).", "Together these used 24 vCPU-minutes."]}}